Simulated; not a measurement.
{"formula": "IrF4", "space_group": "P2_12_12_1", "property": "electric field gradients and quadrupole couplings", "method": {"name": "r²SCAN", "program": "dft", "known_error": "These runs use the DFT code's usual PAW data, as the ground state did."}, "notes": ["The gradients are for atoms at rest. Vzz is the tensor's principal value of largest size. A coupling is the size of eQVzz/h, for the isotope's tabulated quadrupole moment Q (Stone, IAEA, INDC(NDS)-0833, 2021). A site's number counts its element's sites in the structure's order.", "Spin–orbit coupling is left out, which can move the gradients at and beside Ir. In our tests it moved some heavy elements' by next to nothing, and Bi's in Bi₂Se₃ by over half.", "The gradients are those of the magnetic state, whose order, uneven filling of the orbitals or slight distortion can give a site a gradient or an asymmetry that the structure's symmetry forbids. Where it makes a site's atoms differ, the largest is given. An NQR line leaves out the hyperfine field of that order, which would split it.", "The gradient at Ir depends on how its open d shell is filled, which spin–orbit coupling, left out here, can change. In our tests on four salts of Fe with nearly degenerate d orbitals, the splittings were mostly 1.6 to 3 times too large.", "The remaining notes are on the crystal's structure and ground state.", "The magnetic orders were compared without spin–orbit coupling, which is strong on Ir, and can change which is lowest.", "r²SCAN can choose the wrong magnetic order, or give one to a crystal that really has none."], "caution": "The crystal's structure or ground state is in some doubt; see the notes after the results.", "values": {"sites": {"Ir": {"Vzz_1e21_V_per_m2": -24.4, "asymmetry": 0.17, "Vzz_axis": "towards a neighbouring F", "isotope": "191Ir", "quadrupole_coupling_size_MHz": 482, "highest_NQR_line_MHz": 242}, "F1": {"Vzz_1e21_V_per_m2": 21.5, "asymmetry": 0.48}, "F2": {"Vzz_1e21_V_per_m2": 23.1, "asymmetry": 0.03}, "F3": {"Vzz_1e21_V_per_m2": 21.4, "asymmetry": 0.44}, "F4": {"Vzz_1e21_V_per_m2": 18.6, "asymmetry": 0.48}}}, "structure": {"cell": {"a": 4.98, "b": 5.502, "c": 9.152}, "sites": [["Ir", "4a", 0.1624, 0.1284, 0.1216], ["F", "4a", 0.0319, 0.8622, 0.7376], ["F", "4a", 0.0278, 0.8362, 0.2305], ["F", "4a", 0.1804, 0.0844, 0.49], ["F", "4a", 0.1784, 0.6104, 0.4982]], "relaxed_in": "r²SCAN", "starting_structure": "a calculated one from the Open Quantum Materials Database"}, "ground_state": {"method": "r²SCAN", "program": "dft", "energy_above_hull_meV_per_atom": 19, "magnetic_order": "ferromagnetic"}, "notes_on_the_results": {"notes": ["By Löwdin's projections in the DFT code, Ir's d orbitals hold 6.73 electrons, and dxy + dx²−y² − (dxz + dyz)/2 − dz² is −0.50, with z along the axis of Vzz. These counts move charge from anions to cations, so they compare only between sites with like neighbours, and to about 0.03 electron. A positive imbalance makes Vzz more positive, but uneven p orbitals, which aren't counted, often outweigh it.", "The gradient at Ir is less sure than the known error says.", "The remaining notes are on the crystal's structure and ground state.", "Another structure of this formula, one from the Materials Project in space group Fdd2, lies 19 meV per atom below the crystal.", "Without a U, the gap in r²SCAN of a compound with moments on an open d shell can be several times too narrow.", "We don't give the band gap with spin–orbit coupling, which is in doubt."]}, "run_times": {"this_property": ["r²SCAN single point with electric field gradients (20 atoms, 160 k-points, spin-polarised): 1.9 min on 4 vCPUs (Intel Xeon).", "r²SCAN single point (20 atoms, 160 k-points, spin-polarised): 57 s on 16 vCPUs (AMD EPYC).", "Together these used 23 vCPU-minutes."]}}